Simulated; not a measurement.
{"series": "Co(CO)4* → Co(CO)3* + CO* on CoSi₂(111)", "what_changes": "the layer that covers the face", "about": "These values are gathered from the members' own records, and the series may have further members that aren't given here. A pair of members is compared in the methods that have both. The methods disagree on it if two put it in opposite orders, each by more than any stated margin, and it's otherwise too close to tell if one is within that margin. Signs are counted likewise. A percentage is null where the mean size is within the margin. Agreement between methods doesn't show that they're right.", "quantities": [{"quantity": "the top above the free molecule, in eV", "methods_and_checks": ["Plane-wave PAW DFT. rev-vdW-DF2 made the structures and vibrations, from starts that learned potentials proposed, and r²SCAN+rVV10, optB88-vdW and RPBE are single points on those structures. optB88-vdW is close kin to rev-vdW-DF2, so their agreement shows little. RPBE has no dispersion, so it binds large fragments too weakly, to the slab and to each other. A star marks what is adsorbed. Energies are electronic, with no zero-point energy unless they say so. PET-MAD ran with D3 dispersion. A covered cell keeps its whole layer, and no barrier to getting through that is counted. Against 15 barriers of small molecules on Ru, Rh, Ir and NiAl, derived from measurements (three are those of functionals that match molecular beams, one of them RPBE), the mean absolute error was 0.41 eV (46% of the mean size) in rev-vdW-DF2, 0.50 (55%) in r²SCAN+rVV10, 0.35 (39%) in optB88-vdW and 0.16 (18%) in RPBE. On average rev-vdW-DF2 put the 7 from the gas 0.56 eV (77%) too low, the 5 splittings on the surface 0.29 eV (31%) too low and the 3 recombinations 0.28 eV (22%) too high. In rev-vdW-DF2, 29 differences between them of over 0.2 eV (0.87 on average) were 58% off, and 86% had the right sign. So rev-vdW-DF2 missed our pass mark (0.2 eV and 25%, with differences under 50% off and 85% right in sign). RPBE met it. Trends between faces are barely tested. No measured case had a halogen, a precursor or a large ligand, or was on Mo or a silicide. That check is of clean faces. Among spectators only two values were checked, water's binding among O on Ru and CO's barrier to burning among O on Rh (with 0.44 of a layer, against the measured 0.5), and the mean absolute error was 0.18 eV (20% of the mean size) in rev-vdW-DF2, 0.33 (37%) in r²SCAN+rVV10, 0.18 (21%) in optB88-vdW and 0.27 (30%) in RPBE. These are too few for a pass."], "members": [{"member": "N(CH3)2*, 3 in the cell, or 2.7 a nm²", "rev-vdW-DF2": -1.62, "r²SCAN+rVV10": -1.75, "optB88-vdW": -1.64, "RPBE": 0.42}, {"member": "CO*, 4 in the cell, or 3.6 a nm²", "note": "On the lowest proposed path DFT found no saddle, and its start relaxed straight to the products. Its own record lists doubts.", "rev-vdW-DF2": -1.3, "r²SCAN+rVV10": -1.32, "optB88-vdW": -1.33, "RPBE": 0.44}, {"member": "CH3*, 6 in the cell, or 5.4 a nm²", "note": "On the lowest proposed path DFT couldn't converge this step's saddle, so the barrier is only an estimate, which may be too high or too low. Its own record lists doubts.", "rev-vdW-DF2": -1.63, "r²SCAN+rVV10": -1.62, "optB88-vdW": -1.66, "RPBE": 0.17}, {"member": "Co*, 6 in the cell, or 5.4 a nm²", "note": "On the lowest proposed path DFT found no saddle, and its start relaxed straight to the products. Its own record lists doubts.", "rev-vdW-DF2": -3.34, "r²SCAN+rVV10": -3.36, "optB88-vdW": -3.26, "RPBE": -1.95}, {"member": "I*, 6 in the cell, or 5.4 a nm²", "note": "Its own record lists doubts.", "rev-vdW-DF2": -0.87, "r²SCAN+rVV10": -1.18, "optB88-vdW": -0.68, "RPBE": 1.51}, {"member": "Cl*, 9 in the cell, or 8.1 a nm²", "note": "Its own record lists doubts.", "rev-vdW-DF2": 0.86, "r²SCAN+rVV10": 0.6, "optB88-vdW": 0.64, "RPBE": 1.56}, {"member": "H*, 9 in the cell, or 8.1 a nm²", "note": "Its own record lists doubts. ", "r²SCAN+rVV10": -1.38, "optB88-vdW": -1.42, "RPBE": 0.0}, {"member": "Si*, 18 in the cell, or 16.1 a nm²", "note": "Its own record lists doubts.", "rev-vdW-DF2": -0.92, "r²SCAN+rVV10": -0.95, "optB88-vdW": -0.98, "RPBE": 0.21}]}]}